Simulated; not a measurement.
{"property": "capture of carriers at a defect's level", "host": "wurtzite ZnO", "formula": "ZnO", "space_group": "P6_3mc", "defect": "Ga on a site of Zn next to a vacancy of Zn", "symbol": "Ga_Zn–v_Zn", "level": "(+1/0)", "series": ["Capture at the levels of Ga_Zn–v_Zn in wurtzite ZnO", "Capture at the (+1/0) level of Ga_Zn in wurtzite ZnO, alone and with a neighbouring defect", "Capture at the (+1/0) level of v_Zn in wurtzite ZnO, alone and with a neighbouring defect"], "method": "Every value is calculated by DFT, and not measured, in our plane-wave PAW DFT code. Each is under its method's name: the screened hybrid HSE06; DD-r²SCAN, which is r²SCAN with a share of 1/ε∞ = 0.229 of unscreened exact exchange; the middle-range hybrid HISS; or plain r²SCAN, whose gap is too narrow. The cell has 140 sites, on r²SCAN's lattice, with one mean-value k-point and smooth cutoffs centred on 510 eV (HSE06 and HISS) and 540 eV (DD-r²SCAN and r²SCAN). Each charge's start came from a search of many sites, shapes and spins in r²SCAN and HSE06, on an earlier build. HSE06 relaxed those starts. To find two states that a downhill path joins, one charge's structure is then given the other charge and relaxed. Each method relaxed both states at those spins, and followed each along the line through the minima, with closed shells kept unpolarised. Lower electronic states were searched for at both minima's structures, and not at the other points. The points take a looser SCF tolerance than the default, which moved a test's energy by under 0.2 meV. Where the carrier leaves its orbital on the defect, the difference of the two curves is extended as a straight line. Levels have Kumagai and Oba's correction (Phys. Rev. B 89, 195205), and count from that method's own band edges. The ions beyond the cell are added, as a second vibration that a point charge displaces, to the relaxation energies, Huang–Rhys factors, light, barriers and cross-sections. Cross-sections follow Alkauskas, Yan and Van de Walle (Phys. Rev. B 90, 075202), on each method's anharmonic curves. All take HSE06's electron–phonon coupling with the bands within 26 meV of the edge, uncorrected for the cell's charge, and a point charge's Sommerfeld factor at HSE06's harmonic mean mass. That analysis is by our own code. There is no spin–orbit coupling, dispersion term, vibrational entropy or narrowing of the gap by vibrations.", "lab_check": {"result": "This kind missed most of the marks that were set before it was compared with measurements. Only its levels passed. The figures are HSE06's, mostly for Si, Ge and GaN, and no gate oxide or silicon nitride was checked.", "levels": "Passed in HSE06 and DD-r²SCAN, and missed in the other two. 55 of 57 were found, and missed by 0.13 eV on average (10% of the gap), and by up to 0.67. DD-r²SCAN's missed by 0.13, HISS's by 0.18 and r²SCAN's by 0.28. Differences within a host missed by 0.14 eV, which is 90% of their mean size, though those over 0.2 eV had the right sign in 93% of pairs. The only three in oxides (Ga₂O₃ and ZnO) were all about 0.4 eV too shallow (34 to 71% of their depth). HSE06's gaps of GaN and AlN are 8% too narrow, and the other hybrids' 5 to 16% too wide. Oxides' gaps may be further off.", "relaxation_energies": "Missed. 20 were too large by 0.17 eV on average (53% of the measured mean), as an offset and not a factor, and the other hybrids' were larger still. In GaN about 0.07 eV of that comes from how the measured ones are defined. Changes within a host were good to 28%, and those over 0.1 eV had the right sign in 96% of pairs. Ten phonon energies were 37% too low, largely as they leave out the ions beyond the cell.", "light": "Missed. All 16 energies were too low, by 0.45 eV on average (17%; DD-r²SCAN's missed by 12% and HISS's by 11%) and by up to 1.3 in ZnO, though changes over 0.2 eV within a host all had the right sign. Ten widths in GaN were within 11% on average, but their order was unreliable.", "cross_sections": "Missed badly. 30 of 44 got a value. The 16 that release under three times their relaxation energy were off by a median factor of 10, and by up to 10⁵. The other 14 were off by a median factor of about 6,000, and by up to 10¹⁰ or more, nearly all too low, as were all 7 at attractive centres.", "barriers": "Missed. The cross-sections' own had a value for only 11, which missed by 0.02 eV on average, or as much as their size. Of the 16 classical barriers on the curves, 8 were under 0.1 eV, and the rest were 0.12 to 2.3 eV. So a high barrier or a small cross-section here doesn't show that the real capture is slow."}, "known_error": "A random sample, of 69 levels of 25 defects, was repeated in HSE06 in a cell about twice as large, at one k-point. In gaps over 2 eV the levels moved by 0.3% of the gap on average, the relaxation energies by 1.5% of their mean and the barriers by 5% of theirs. In narrower gaps those were 1.3%, 7% and 27%, the last mostly in a few cases. Cross-sections typically moved under twofold, but at worst by over 10⁵ (in Ge). By the later, fuller set of those repeats, about one in nine distances between the minima, and one in seven Huang–Rhys factors, moved by 10% or more. Searching 26 crossings in all coordinates changed their barriers by about 20% of their mean, and lowered 5 by over 0.1 eV. In a small cell, VASP's HSE06 repeated 172 sums of the two relaxation energies to 0.3% of their mean in the wider gaps, and to 0.5% in the narrower. In one more it ended in another electronic state, and was 55% higher. A barrier that rests on an extended curve is rough. Searching 61 defects again, with three times the random moves, found a lower state at 7 of their 183 stable charges (4%).", "definitions": "Q is the mass-weighted distance along the straight line from the higher charge's minimum (x = 0) to the lower's (x = 1). A charge's relaxation energy is its energy at the other's structure above its own minimum. Its phonon energy is from the cell's curvature along Q about that minimum, and its Huang–Rhys factor counts the phonons in its relaxation. A barrier on the curves is the least classical energy at which the two states meet, with the carrier at its band's edge. Tunnelling or a crossing off the line can make a real activation energy far lower, and a repulsive centre's field adds to it. Marcus's is (released − λ)²/4λ, for the mean relaxation energy λ, where the two are within twofold. A capture is inverted if it releases more than the final charge's relaxation energy. Light's energies are vertical ones, between the level and that band's edge. They're given where they lie in the gap and both charges keep the carrier on the defect, and don't show that it glows. A width is at half height, for a Gaussian. It takes one vibration along the line for all those in the cell, and so is narrower than they would give wherever soft and stiff ones both take part. A cross-section is for direct capture by many phonons alone, into one final structure, and is the coefficient over √(3kT/m), with the density-of-states mass. It leaves out capture through excited or hydrogen-like states, other vibrations, Auger capture and light, so a real one can be far larger. The carrier is taken to be in its band, though many oxides trap holes by themselves. A host's atom between the sites, with an empty site beside it, has sometimes just swung aside by about 1 Å, with its bonds whole. A small v is a vacancy.", "notes_with_values_in_HSE06_unless_they_name_another_method": ["Some of these results are doubtful; see the notes after them."], "band_gap_eV": {"HSE06": 2.54, "DD-r²SCAN": 3.35, "HISS": 3.46, "r²SCAN": 1.26}, "level_above_valence_band_eV": {"HSE06": 0.44, "DD-r²SCAN": 0.96, "HISS": 0.97, "r²SCAN": -0.12}, "distance_between_the_minima_u½Å": {"HSE06": 2.56, "DD-r²SCAN": 2.69, "HISS": 2.77, "r²SCAN": 0.55}, "longest_move_of_an_atom_Å": {"HSE06": 0.17, "DD-r²SCAN": 0.18, "HISS": 0.19, "r²SCAN": 0.02}, "part_of_each_relaxation_energy_from_ions_beyond_the_cell_eV": 0.21, "states": [{"charge": 1, "net_spin_μB": 2, "structure_in_HSE06": "One Ga lies on a 4-fold site of Zn, with 4 O at 1.81 to 1.90 Å. A 4-fold site of Zn is empty, 3.17 Å from the Ga.", "relaxation_energy_eV": {"HSE06": 0.58, "DD-r²SCAN": 0.77, "HISS": 0.92, "r²SCAN": 0.24}, "phonon_energy_meV": {"HSE06": 24, "DD-r²SCAN": 26, "HISS": 27, "r²SCAN": 28}, "Huang_Rhys_factor": {"HSE06": 18.0, "DD-r²SCAN": 25.0, "HISS": 29.0, "r²SCAN": 4.0}}, {"charge": 0, "net_spin_μB": 1, "structure_in_HSE06": "One Ga lies on a 4-fold site of Zn, with 4 O at 1.80 to 1.90 Å. A 4-fold site of Zn is empty, 3.19 Å from the Ga.", "relaxation_energy_eV": {"HSE06": 0.75, "DD-r²SCAN": 0.96, "HISS": 1.08, "r²SCAN": 0.24}, "phonon_energy_meV": {"HSE06": 30, "DD-r²SCAN": 31, "HISS": 33, "r²SCAN": 29}, "Huang_Rhys_factor": {"HSE06": 21.0, "DD-r²SCAN": 27.0, "HISS": 29.0, "r²SCAN": 4.0}}], "electron_capture": {"reaction": "Ga_Zn–v_Zn(+1) + e⁻ → Ga_Zn–v_Zn(0)", "centre": "attractive", "energy_released_eV": {"HSE06": 2.1, "DD-r²SCAN": 2.39, "HISS": 2.49, "r²SCAN": 1.37}, "barrier_rests_on_an_extended_curve_in": "HSE06, DD-r²SCAN, HISS and r²SCAN", "barrier_on_the_curves_eV": {"HSE06": "0.5 to 1.0, by where the extension begins"}, "Marcus's_barrier_eV": {"HSE06": 0.78, "DD-r²SCAN": 0.67, "HISS": 0.55, "r²SCAN": 1.36}, "emitted_light_eV": {"HSE06": 1.35, "DD-r²SCAN": 1.42, "HISS": 1.41, "r²SCAN": 1.14}, "its_width_at_0_K_eV": {"DD-r²SCAN": 0.45, "HISS": 0.48, "r²SCAN": 0.29}, "absorbed_light_that_frees_the_carrier_eV": {"DD-r²SCAN": 3.16, "HISS": 3.41}, "doubts_on_the_cross_section": "An attractive centre often captures much faster through its hydrogen-like states.", "direct_multiphonon_cross_section_at_300_K_cm²": {"DD-r²SCAN": 6.5e-21, "HISS": 3.4e-20, "r²SCAN": 4.6e-24}, "its_range_among_the_hybrids_in_decades": 0.7, "in_HSE06": {"coupling_eV_per_u½Å": 0.005, "coupling_taken_at": "Ga_Zn–v_Zn(0)", "Sommerfeld_factor_at_300_K": 8.9}}, "hole_capture": {"reaction": "Ga_Zn–v_Zn(0) + h⁺ → Ga_Zn–v_Zn(+1)", "centre": "neutral", "energy_released_eV": {"HSE06": 0.44, "DD-r²SCAN": 0.96, "HISS": 0.97, "r²SCAN": -0.12}, "barrier_rests_on_an_extended_curve_in": "DD-r²SCAN and HISS", "barrier_on_the_curves_eV": {"HSE06": 0.01, "DD-r²SCAN": 0.01, "HISS": 0.0}, "Marcus's_barrier_eV": {"HSE06": 0.02, "DD-r²SCAN": 0.0, "HISS": 0.0, "r²SCAN": 0.13}, "emitted_light_eV": {"DD-r²SCAN": 0.19}, "absorbed_light_that_frees_the_carrier_eV": {"HSE06": 1.19, "DD-r²SCAN": 1.92, "HISS": 2.05, "r²SCAN": 0.12}, "doubts_on_the_cross_section": "The coupling was taken at a minimum beyond the stretch over which the curves follow one orbital, so it may be another orbital's. A value over 2.5e-14 cm² passes what s-wave scattering allows at 300 K, so it only shows that the capture is very fast.", "direct_multiphonon_cross_section_at_300_K_cm²": {"HSE06": 2.9e-14, "DD-r²SCAN": 2.9e-14, "HISS": 3.5e-14, "r²SCAN": 9.6e-18}, "its_range_among_the_hybrids_in_decades": 0.1, "in_HSE06": {"coupling_eV_per_u½Å": 0.037, "coupling_taken_at": "Ga_Zn–v_Zn(+1)", "Sommerfeld_factor_at_300_K": 1.0, "coefficient_at_300_K_cm³_per_s": 2.6e-07, "cross_section_cm²": {"150 K": 4.4e-14, "450 K": 2.1e-14}, "its_activation_energy_near_300_K_eV": -0.02}}, "agreement_between_methods": {"the_level_lies": {"in the gap's lower half": "HSE06, DD-r²SCAN and HISS", "outside the gap": "r²SCAN"}, "the_lower_barrier_on_the_curves_is": {"the hole's": "DD-r²SCAN, HISS and r²SCAN"}, "the_electron's_capture_is": {"inverted": "HSE06, DD-r²SCAN, HISS and r²SCAN"}, "the_hole's_capture_is": {"not inverted": "HSE06 and r²SCAN", "inverted": "DD-r²SCAN and HISS"}, "range_of_λ_among_the_hybrids_as_percent_of_its_mean": 40}, "atoms_in_HSE06": {"orbital_that_takes_the_carrier": "By Löwdin's projections at x = 0.5 and one k-point, which can make like atoms differ, it has 66% on O7 (mostly p) and 6% on O5 (mostly p), and 4% on the half of the atoms that is furthest from the defect.", "bonds_and_near_distances_that_change_most_Å_from_+1_to_0": ["O7–Zn1 2.014 → 1.891", "O7–Zn3 2.003 → 1.883", "O7–Zn2 2.004 → 1.889", "O7–O6 3.671 → 3.563", "O5–O1 3.375 → 3.454", "O7–O1 3.624 → 3.555", "Zn2–O10 1.954 → 2.013", "Zn1–O8 1.956 → 2.009", "Zn3–O9 1.949 → 2.001"], "shortest_distances_between_a_vacancy's_neighbours_Å": ["O–O 3.38 → 3.45 (3.21 in the perfect crystal)", "O–O 3.49 → 3.47 (3.24 in the perfect crystal)", "O–O 3.49 → 3.55 (3.24 in the perfect crystal)", "O–O 3.62 → 3.56 (3.21 in the perfect crystal)", "O–O 3.67 → 3.56 (3.24 in the perfect crystal)", "O–O 3.62 → 3.66 (3.21 in the perfect crystal)"], "columns": "atom | place at x = 0, in Å from the defect's middle | move to x = 1, in Å | moments at x = 0 and 1, in μB | Bader charges likewise", "nearest_atoms": ["Ga1 | 0.00 -0.92 1.29 | 0.00 -0.01 0.01 | 0.00 0.00 | 1.94 1.94", "O1 | 0.00 0.84 0.89 | 0.02 -0.01 0.05 | 0.01 0.00 | -1.30 -1.31", "O2 | 1.53 -1.83 0.73 | 0.01 -0.01 0.01 | 0.00 0.00 | -1.32 -1.32", "O3 | -1.53 -1.83 0.73 | 0.00 0.00 0.01 | 0.00 0.00 | -1.32 -1.32", "O4 | 0.00 -0.98 3.19 | 0.01 -0.01 0.01 | 0.00 0.00 | -1.32 -1.32", "O5 | 0.00 -0.99 -1.94 | 0.02 -0.07 -0.01 | 0.04 0.01 | -1.27 -1.28", "O6 | 1.83 1.98 -2.02 | 0.01 0.01 0.00 | 0.82 0.82 | -0.77 -0.77", "O7 | -1.84 1.98 -2.02 | 0.11 -0.04 0.06 | 0.82 0.01 | -0.77 -1.28", "Zn2 | -3.31 0.85 -1.26 | 0.12 0.08 -0.05 | 0.02 0.00 | 1.32 1.31", "Zn3 | -1.61 3.82 -1.25 | -0.02 -0.12 -0.05 | 0.02 0.00 | 1.32 1.30", "O8 | -1.62 3.72 -4.53 | 0.00 0.00 -0.01 | 0.01 0.00 | -1.30 -1.31", "O9 | -3.23 4.65 -1.92 | -0.01 0.04 0.01 | 0.03 0.00 | -1.29 -1.31", "O10 | -4.86 1.85 -1.92 | -0.02 -0.01 0.01 | 0.03 0.00 | -1.29 -1.31"]}, "curves_in_HSE06": {"columns": "x | Q in u½Å | the cell's energy in eV above its own minimum, of Ga_Zn–v_Zn(+1) | of Ga_Zn–v_Zn(0). Brackets mark a point that the curve leaves out, as one charge's electrons are changing their state there or before it, and a dash one that wasn't obtained.", "points": ["-2.42 | -6.19 | 2.582 | –", "-1.75 | -4.47 | 1.387 | –", "-1.13 | -2.89 | 0.594 | –", "-0.56 | -1.42 | 0.145 | (0.852)", "0.00 | 0.00 | 0.000 | (0.538)", "0.25 | 0.64 | 0.029 | 0.350", "0.50 | 1.28 | 0.110 | 0.166", "0.75 | 1.92 | 0.231 | 0.043", "1.00 | 2.56 | 0.367 | 0.000", "1.45 | 3.72 | (0.659) | 0.152", "1.89 | 4.84 | (1.148) | 0.613", "2.33 | 5.97 | – | 1.412", "2.79 | 7.12 | – | 2.612"]}, "host_crystal": {"primitive_cell_Å": ["3.2354 0.0000 0.0000", "-1.6177 2.8020 0.0000", "0.0000 0.0000 5.2115"], "supercell_matrix": [[2, 4, -1], [1, -3, -1], [-4, -3, -1]], "nearest_image_Å": 12.4, "means_over_directions_in_r²SCAN": {"optical_permittivity": 4.36, "static_permittivity": 9.08, "mean_longitudinal_optical_phonon_meV": 70}, "masses_of_one_band_and_valley_in_HSE06": {"electron": {"density_of_states": 0.25, "harmonic_mean": 0.25}, "hole": {"density_of_states": 1.7, "harmonic_mean": 0.7}}}, "notes_on_the_results": {"notes_with_values_in_HSE06_unless_they_name_another_method": ["In HSE06 the range of the electron's barrier includes an extension from a point at which two orbitals seem to mix, which tends to be too high.", "In HSE06 and DD-r²SCAN the carrier changes its orbital on the defect between the minima. The curves keep to one orbital, so barriers beyond that change are less sure.", "In r²SCAN Ga_Zn–v_Zn(0) has a partly filled level, so its values are less sure.", "In r²SCAN the level lies outside the gap, so one of the two charges would give up its carrier to a band."]}, "run_times": ["HSE06 relaxation and search for lower electronic states in our DFT code, 3 runs (139 atoms): 24 to 39 s each on one H100.", "HSE06 in our DFT code: both charges' relaxations, the points of both curves, and the searches for lower electronic states (139 atoms): 210 s on one H100.", "HSE06 relaxation of the perfect supercell, and band edges in the primitive cell, in our DFT code (140 atoms): 13 s on one H200.", "HSE06 electron–phonon couplings with the band edges in our DFT code (139 atoms): 139 s on one H100.", "DD-r²SCAN in our DFT code: both charges' relaxations, the points of both curves, and the searches for lower electronic states (139 atoms): 305 s on one H100.", "DD-r²SCAN relaxation of the perfect supercell, and band edges in the primitive cell, in our DFT code (140 atoms): 17 s on one H200.", "HISS in our DFT code: both charges' relaxations, the points of both curves, and the searches for lower electronic states (139 atoms): 276 s on one H100.", "HISS relaxation of the perfect supercell, and band edges in the primitive cell, in our DFT code (140 atoms): 26 s on one H200.", "r²SCAN in our DFT code: both charges' relaxations, the points of both curves, and the searches for lower electronic states (139 atoms): 819 s on 32 vCPUs (Intel Xeon 6975P-C).", "r²SCAN relaxation of the perfect supercell, and band edges in the primitive cell, in our DFT code (140 atoms): 12 s on 32 vCPUs (AMD EPYC)."]}